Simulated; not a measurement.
{"formula": "Th6BCl15", "space_group": "Im-3m", "property": "Bader charges", "method": {"name": "r²SCAN+rVV10, with Bader's analysis of the density", "program": "our DFT code", "known_error": "In our tests on over 100 crystals, our DFT code's and VASP's mean charges of an element differed by 0.01 e in the median, and by about 0.3 e at most, in perchlorates, where our DFT code's match a calculation with all the electrons."}, "notes": ["A Bader charge is not an oxidation state: in a salt it's usually smaller, and in an alloy it also counts how the atoms share the space.", "Our own script averages the atoms' charges, and gives any maximum of the density on a bond between two like atoms of a non-metal or metalloid to those atoms.", "Electrons between the atoms, as in an electride, count as an atom's unless the density has a maximum there.", "The values leave out spin–orbit coupling.", "The remaining notes are on the crystal's structure and ground state.", "Without a U, r²SCAN+rVV10 can turn an insulating oxide or halide with moments into a metal.", "r²SCAN+rVV10 can give a metal moments that are too large, or that the real one lacks, and can choose the wrong order."], "caution": "The crystal's structure or ground state is in some doubt; see the notes after the results.", "values": {"mean_charges_e": {"Th": 2.16, "B": -2.32, "Cl": -0.71}, "mean_basin_volumes_Å3": {"Th": 22.3, "B": 20.4, "Cl": 33.1}}, "structure": {"cell": {"a": 10.954}, "sites": [["Th", "12e", 0.2442, 0, 0], ["B", "2a", 0, 0, 0], ["Cl", "6b", 0, 0.5, 0.5], ["Cl", "24h", 0, 0.2535, 0.2535]], "relaxed_in": "r²SCAN+rVV10", "starting_structure": "a calculated one from the Alexandria database"}, "ground_state": {"method": "r²SCAN+rVV10", "program": "our DFT code", "energy_above_hull_meV_per_atom": 21, "magnetic_order": "ferromagnetic", "kind_of_order_is_decided_in_this_method": false}, "notes_on_the_results": {"notes": ["The remaining notes are on the crystal's structure and ground state.", "The magnetic order is undecided, since the lowest states are too close to rank with confidence.", "The ground state's Fermi level lies about 0.1 eV above a gap of about 0.4 eV, with 1 electron between them for every 22 atoms, and about 0.2 eV below a gap of about 0.3 eV, with 2 holes between them for every 22 atoms."]}, "run_times": {"this_property": ["Our DFT code, r²SCAN+rVV10 single point with Bader charges (22 atoms, 6×6×6 k-mesh, spin-polarised): 78 s on 16 vCPUs (Intel Xeon)."]}}